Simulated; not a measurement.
{"formula": "RhZn3", "space_group": "P6_3/mmc", "property": "electric field gradients and quadrupole couplings", "method": {"name": "r²SCAN", "program": "dft", "known_error": "In our tests on 74 crystals, 83 quadrupole couplings of various elements lay typically 10% from the measured ones, and within 25% four times in five, though small ones can be far off."}, "notes": ["The gradients are for atoms at rest. Vzz is the tensor's principal value of largest size. A coupling is the size of eQVzz/h, for the isotope's tabulated quadrupole moment Q (Stone, IAEA, INDC(NDS)-0833, 2021)."], "caution": "Some of these results are doubtful; see the notes after them.", "structure": {"cell": {"a": 5.357, "c": 4.327}, "sites": [["Rh", "2c", "1/3", "2/3", 0.25], ["Zn", "6h", 0.8313, 0.6626, 0.25]], "relaxed_in": "r²SCAN", "starting_structure": "a calculated one from the Alexandria database"}, "values": {"sites": {"Rh": {"Vzz_1e21_V_per_m2": -2.47, "asymmetry": 0.0}, "Zn": {"Vzz_1e21_V_per_m2": 2.51, "asymmetry": 0.48, "Vzz_axis": "at right angles to c", "isotope": "67Zn", "quadrupole_coupling_size_MHz": 7.4, "highest_NQR_line_MHz": 2.13}}}, "ground_state": {"method": "r²SCAN", "program": "dft", "energy_above_hull_meV_per_atom": 30, "magnetic_order": "none"}, "notes_on_the_results": {"notes": ["At Rh, a coarser mesh of k-points may change the gradient by up to a quarter, or by 0.04 × 10²¹ V/m² where it is small.", "The remaining notes are on the crystal's structure and ground state.", "The crystal lies 30 meV per atom above another structure of this formula, one from Alexandria in space group I4/mmm."]}, "run_times": {"this_property": ["r²SCAN single point with electric field gradients (8 atoms, 4,275 k-points): 12 s on 16 vCPUs (Intel Xeon).", "r²SCAN single point with electric field gradients (8 atoms, 2,160 k-points): 31 s on 4 vCPUs (Intel Xeon).", "Together these used 5.3 vCPU-minutes."]}}